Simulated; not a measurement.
{"formula": "HoAsO4", "space_group": "I4_1/amd", "property": "point defect", "of": {"defect": "Zr on Ho's site"}, "method": {"name": "r²SCAN supercell at one k-point, searched from several starting structures in PBEsol, corrected for its size, and set against HSE06's band edges", "program": "VASP 6.6.1, with our DFT code for the band edges and the permittivity, and pydefect 0.10.1 for the correction"}, "notes": ["Charges from +1 to −1 were calculated, in a supercell of 72 atoms whose images lie 9.9 Å apart. There, at one mean-value k-point, away from Γ, VASP relaxed eleven defect structures with PBEsol, and then, with r²SCAN, the best at each charge that the defect held. A relaxation stops, often at its first step in the second functional, once it is predicted to gain under 4 meV more in the first or 8 meV in the second, and that gain is counted. One that runs out of steps may have up to 50 meV left. The size correction (after Kumagai and Oba) uses a static permittivity of 8.8 to 10.1 by axis.", "Only the nearest neighbours are listed, so longer bonds may be left out.", "The remaining notes are on the crystal's structure and ground state.", "Ho is calculated as trivalent, with its 4f electrons held in the core, so their moment and levels are left out. Its PAW file is pslibrary's, regenerated with an added f projector that was set by agreement with VASP.", "The gap in r²SCAN is usually too narrow, but the 4f levels that are left out, above all Pr's and Tb's, can really lie inside a wide gap, and make the real one narrower still."], "caution": "Some of these results are doubtful; see the notes after them.", "structure": {"origin_choice": 2, "cell": {"a": 7.027, "c": 6.264}, "sites": [["Ho", "4a", 0, 0.75, 0.125], ["As", "4b", 0, 0.25, 0.375], ["O", "16h", 0, 0.068, 0.1995]], "relaxed_in": "r²SCAN", "starting_structure": "a calculated one from the Materials Project"}, "values": {"stable_charges": null, "transition_levels": null, "formation_energy_with_fermi_level_at_valence_band_top_eV": null, "formation_energy_with_fermi_level_in_mid_gap_eV": null}, "ground_state": {"method": "r²SCAN", "program": "our DFT code", "energy_above_hull_meV_per_atom": 0, "magnetic_order_without_4f_moments": "none"}, "notes_on_the_results": {"notes": ["The band edges are HSE06's, by our DFT code, 6.1 eV apart. Aligned by the mean electrostatic potential, HSE06's valence-band top lies 0.82 eV below r²SCAN's, and its conduction-band bottom 0.44 eV above r²SCAN's, whose gap is 4.81 eV with the supercell's settings. The 4f electrons of Ho are held in the core, so any band edge, level or trapping that they would bring is left out. Unless it is said below, a deep level stays put while those edges move, so its depth changes by that edge's shift.", "The defect's levels aren't settled, since at a charge of −1 a run didn't finish or didn't settle.", "The study goes on without counting those runs of the defect, so none of the numbers below is settled. As the Fermi level rises through the gap, the defect's charge goes from +1 to 0, then −1. (+1/0) lies 4.55 eV above the valence-band top and 1.52 eV below the conduction-band bottom: its electron traps itself on and around one As (one with 4 O neighbours). That comes from the closed shell's own orbital, counted from the band edge, which avoids the self-interaction that spreads such a carrier. This level moves with that edge, so HSE06's shift is no part of its depth. In our tests an electron that spreads this far over its neighbours came out up to 1 eV deeper than in HSE06, where that charge often wasn't stable. (0/−1) isn't settled: it comes out 4.77 eV above the valence-band top and 1.30 eV below the conduction-band bottom, but would move towards the trapped electron's level by as much as that one is too deep. The crossing (+1/−1) doesn't depend on that, and lies 4.66 eV above the valence-band top. A missing state could only deepen the donor level.", "At a charge of +1, it has 8 O at 2.18 to 2.29 Å, where Ho had 8 O at 2.28 to 2.40 Å. At a charge of −1, it has 8 O at 1.92 to 2.45 Å, where Ho had 8 O at 2.28 to 2.40 Å, and one O atom has moved 0.8 Å off its site. At a charge of 0 the defect has the trapped electron. 29% of its orbital is on one As, with 54% in all on three O nearby. The As's 4 bonds to O, of 1.70 Å, lengthen by between 0.06 and 0.19 Å. The As moves 0.27 Å relative to those neighbours.", "Formation energy, not settled: −0.16 eV with the Fermi level in mid-gap (−3.20 eV at the valence-band top and 0.05 eV at the conduction-band bottom), under the conditions of growth that favour the defect most, with chemical potentials, counted from the elements at 0 K, of −8.01 eV for Zr and −8.73 eV for Ho, in equilibrium with solid As₂O₃ from the Materials Project, solid ZrO₂ from the Materials Project and solid Zr₂O(AsO₄)₂ (structure by analogy). Where the energy is below zero, the defect would form until it had moved the Fermi level.", "At a charge of 0 the defect can capture a hole from the valence-band top, which frees 4.55 eV. Its luminescence isn't settled, since its levels aren't, so these numbers are only for information. The atoms then move, by 3.6 amu^½ Å in mass-weighted distance, and give 2.27 eV to phonons, so the emission peaks at 2.28 eV. Of that relaxation, 0.36 eV is the correction for the cell's size, mostly for the ions' polarisation beyond it. The motion and its forces are only those within the cell. By the forces that set off that motion, the phonons' mean energy is 57 meV, and so the Huang–Rhys factor is 40. That makes the band 0.85 eV wide at half its height in the cold, and 0.95 eV at 300 K. The two states' parabolas cross 0.57 eV up, which is the classical barrier to capture without light. Any error in HSE06's gap passes into these energies.", "At a charge of −1 at least one starting structure didn't settle, or rearranged the whole cell, and is left out. Where Zr has a partly filled d or f shell, its levels are less sure, since r²SCAN misplaces such a shell.", "The remaining notes are on the crystal's structure and ground state.", "Only estimates put some other structures of this formula higher, so one may still be lower. They rest partly on a stored DFT result in our DFT code's r²SCAN+rVV10, shifted by a fit to the scale of our DFT code's r²SCAN, and partly on a structure that a learned potential relaxed, and DFT didn't."], "on_the_method": {"known_error": "Twenty donors' levels were 0.15 eV from measured ones on average, but the seven deeper than 0.1 eV were 0.4 off and the worst 1.4; formation energies were 0.5 eV off for Schottky and Frenkel pairs, nearly all in halides, and a like calculation of neutral oxygen vacancies was 0.8 eV off."}}, "run_times": {"this_property": ["Our DFT code, r²SCAN single point (12 atoms, 4×4×4 k-mesh): 6 s on 4 vCPUs (AMD EPYC).", "Our DFT code, HSE06 single point with band energies (12 atoms, 32 k-points, bands at 2 k-points): 26 s on 16 vCPUs (AMD EPYC).", "Our DFT code, r²SCAN single point with band energies (12 atoms, 5×5×5 k-mesh, bands at 4 k-points): 6 s on 4 vCPUs (AMD EPYC).", "Our DFT code, r²SCAN DFPT Γ-point phonons, permittivity and Born charges with their ground state (12 atoms, 4×4×4 k-mesh, 4×4×4 k-mesh for the field's response in a reduced basis, 8×8×8 k-mesh for the sum of the electric susceptibility): 3.0 min on 16 vCPUs (AMD EPYC).", "pydefect, finite-size charge corrections, 13 runs: 2 to 3 s each on 4 vCPUs (AMD EPYC), summing to 33 s.", "Its runs, timed or not, include those on the perfect crystal, and any on an element, but not those behind its hull of competing phases."]}}